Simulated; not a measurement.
{"formula": "SiC", "space_group": "F-43m", "property": "point defect", "of": {"defect": "Sb on Si's site"}, "method": {"name": "HSE06 supercell at one k-point, with the atoms relaxed from where r²SCAN left them after a search in PBEsol, and corrected for its size, with r²SCAN's changes of energy in a larger supercell of 144 atoms", "program": "VASP 6.6.1, with our DFT code for the band gap and the permittivities, and pydefect 0.10.1 for the correction", "known_error": "Twenty donors' levels were 0.13 eV from measured ones on average, but the eight deeper than 0.1 eV were 0.3 off and the worst 1.2; those tests had no larger supercell and no relaxation in the hybrid. This method failed a later check on impurities of many sorts, though it would have passed without the cases in Ge. It missed 11 of 52 measured levels, and we allowed at most a fifth. With each missed one put at a band edge, it was off by 17% of the gap on average, and a guess of mid-gap by 24%. That leaves out 54 more, which it hadn't settled or hadn't been run for. Of the 33 in hosts other than Ge it missed 2, and was off by 9%, against that guess's 24%."}, "notes": ["Charges from +1 to −1 were calculated, in a supercell of 72 atoms whose images lie 9.7 Å apart. There, at one mean-value k-point, away from Γ, VASP relaxed nine defect structures with PBEsol, and then, with r²SCAN, the best at each charge that the defect held. A relaxation stops, often at its first step in the second functional, once it is predicted to gain under 4 meV more in the first or 8 meV in the second, and that gain is counted. One that runs out of steps may have up to 50 meV left. The size correction (after Kumagai and Oba) uses a static permittivity of 9.8.", "Only the nearest neighbours are listed, so longer bonds may be left out.", "A shallow level's depth isn't the hybrid's own, since the model takes its mass and permittivity from the study in r²SCAN.", "The remaining notes are on the crystal's structure and ground state.", "The gap in r²SCAN is typically 20 to 30% too narrow, by our tests."], "caution": "Some of these results are doubtful; see the notes after them.", "values": {"host_band_gap_eV": 2.23, "stable_charges": [1, 0], "further_charges_may_be_stable": true, "transition_levels": [{"charges": "+1/0", "above_valence_band_eV": 2.19, "below_conduction_band_eV": 0.04, "kind": "shallow donor"}]}, "structure": {"cell": {"a": 4.356}, "sites": [["Si", "4a", 0, 0, 0], ["C", "4c", 0.25, 0.25, 0.25]], "relaxed_in": "r²SCAN", "starting_structure": "a measured one from the Crystallography Open Database"}, "ground_state": {"method": "r²SCAN", "program": "our DFT code", "energy_above_hull_meV_per_atom": 0, "magnetic_order": "none"}, "notes_on_the_results": {"notes": ["VASP then relaxed the perfect cell and two of the defect's structures in HSE06, on the same lattice. The perfect cell's atoms hardly moved. The valence-band top is the perfect cell's highest level, moved by r²SCAN's step from its k-point to the true top, and the gap of 2.2 eV is HSE06's by our DFT code.", "With r²SCAN, VASP also relaxed the states that are stable or nearly so in a larger supercell, of 144 atoms whose images lie 12.7 Å apart, and corrected them likewise. That changed their energies by −0.02 eV at +1. HSE06 wasn't run in that cell, and its energies at those charges are given the same changes.", "As the Fermi level rises through the gap, the defect's charge goes from +1 to 0. (+1/0) is shallow: no deeper state of its electron was found, and a hydrogen-like model with a calculated band mass of 0.29 free-electron masses binds it by roughly 0.042 eV. No negative state was found to be stable in the gap.", "Counting from the valence-band top, the study from r²SCAN's energies, in the same gap, has (+1/0) shallow, about 0.042 eV from the conduction-band bottom by a hydrogen-like model.", "At a charge of +1, it has 4 C at 2.05 Å, where Si had 4 C at 1.89 Å.", "In HSE06 some of the charge is in a band at a charge of 0, so that state is left out.", "The defect's own relaxation in HSE06 gained 0.01 eV at +1.", "At a charge of −1 the extra electrons spread widely from each of the search's usual starting structures that settled in PBEsol, whose conduction band lies too low. So three distorted starting structures were relaxed again at a k-point where that band lies 0.87 eV higher. None gave a settled structure with those electrons localised in the gap. A DX centre isn't ruled out.", "These further numbers aren't settled. A state at a charge of 0 isn't counted, since some of the charge is in a band. If it is counted, then by HSE06's own states, at +1 and 0, (+1/0) lies 0.33 eV inside the conduction band. The energy of so spread an electron depends on the cell. At its one k-point, the perfect crystal's lowest empty level lies 0.76 eV above the conduction-band bottom, and the electron gains up to 0.18 eV by exchange with itself.", "The functionals r²SCAN, HSE06 and DD-RSH-CAM agree that this defect can turn positive (a donor level), and that it is stable at a charge of +1 and 0. A level counts here however deep it is, and needn't dope the crystal. Further charges may be stable in each. The one level that can be compared is (+1/0): r²SCAN, HSE06 and DD-RSH-CAM make it shallow by the same hydrogen-like model, and differ by under 1% of the gap. These results aren't independent: each hybrid starts from r²SCAN's structures and spins and tries no other charge, and r²SCAN takes HSE06's band edges.", "Across a series of dopants on Si's site in this crystal, r²SCAN, HSE06 and DD-RSH-CAM mostly agree on the trend of the levels that all three give as values. Among 16 dopants, 63 pairs of those levels have the same charges and lie at least 5% of the gap apart in some functional, and all three put 58 of these pairs in the same order. That leaves out any level that one of them doesn't settle, on which they may agree less. On whether a dopant can turn positive, negative, both or neither anywhere in the gap, they agree for 14 of the 20 whose stable charges all three give."]}, "run_times": {"this_property": ["Our DFT code, r²SCAN single point (2 atoms, 432 k-points): 3 s on 4 vCPUs (AMD EPYC).", "Our DFT code, HSE06 single point with band energies (2 atoms, 432 k-points, bands at 1 k-point): 4 s on 16 vCPUs (AMD EPYC).", "Our DFT code, r²SCAN single point with band energies (2 atoms, 10×10×10 k-mesh, bands at 4 k-points): 3 s on 4 vCPUs (AMD EPYC).", "Our DFT code, r²SCAN DFPT Γ-point phonons, permittivity and Born charges with their ground state (2 atoms, 432 k-points, further k-points of its own for the field's response): 5 s on 4 vCPUs (AMD EPYC).", "pydefect, finite-size charge corrections, 10 runs: 2 to 3 s each on 4 vCPUs (AMD EPYC), summing to 23 s.", "Its runs, timed or not, include those on the perfect crystal, and the semilocal search for the defect's structures."]}}